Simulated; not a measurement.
{"subject": "Diffusion of one Ir adatom on Si(100)-(2×1), with one Cl on each dimer atom", "series": ["Adatoms on Si(100)-(2×1), with one Cl on each dimer atom, in which the adatom changes"], "substrate": "The cell has Cl₈H₁₆Si₅₆ and one adatom, in 10.87 × 10.87 Å at 90°, and is 26.4 Å high. The slab was cut from the bulk crystal, with 7 atomic layers and an H-capped back. The lowest 2 layers and their H are held. Its lattice constants are r²SCAN+rVV10's. The clean slab was relaxed in each semilocal method, also from one random shake, which found nothing lower by over 0.02 eV.", "method": {"r²SCAN+rVV10": "Plane-wave PAW in the DFT code, with a cutoff of 570 eV (the middle of a smooth one), 2 × 2 k-points shifted off Γ, Gaussian smearing of 0.01 eV extrapolated to zero, and a dipole correction. Spin is collinear, with a free moment. Each site and saddle is converged to 0.03 eV/Å on DFT's own forces, and each saddle's DFT curvature along its path is negative or nearly zero, unless a doubt says otherwise. Forces had an SCF tolerance of 1e-6 eV an atom, which is looser than the default. Each energy had the default, and the program's search for lower electronic states.", "rev-vdW-DF2": "Converged in the same way in the same cell, with a cutoff of 510 eV. r²SCAN+rVV10's points didn't give its barriers, so it had a search of its own, from those paths.", "PBEsol": "Converged in the same way in the same cell, with a cutoff of 510 eV. r²SCAN+rVV10's points didn't give its barriers, so it had a search of its own, from those paths.", "HSE06+D3(BJ)": "Single points on r²SCAN+rVV10's structures, at 510 eV, with the search for lower electronic states. D3 has its published weights, under which its coefficients can jump along a path, so the barriers are HSE06's without it. Only each route's highest saddle was repeated.", "search": "The learned potential PET-MAD-S v1.6.0 and then PET-OMat-S v1.0.0, corrected to this case's 95 r²SCAN+rVV10 points, proposed the structures. From 14 unlike places it found 16 sites and traced 29 paths between sites. Exchange with the surface's atoms isn't covered. Every energy here is DFT's, but which sites a saddle joins, and the stability of each point in other directions, rest on that corrected potential. Two uncorrected potentials also relaxed starts on and between the surface's caps. DFT tried 4 proposals of theirs, which gave no site under the lowest until then. Its last rounds also let routes stop at minima beneath the surface that lie above the lowest site, and those then count among its sites.", "left_out": "The energies have no zero-point or thermal part, and no spin–orbit coupling. The cell is neutral, and the surface has no defects but those named."}, "known_errors": ["Against 87 measured barriers on flat faces, mostly of metals, r²SCAN+rVV10's median error is 26% (0.08 eV), more often too high than too low, which misses our mark of 20%. Between cases that share an adatom or a substrate and differ by over 0.1 eV, it has the right order in 169 of 186 pairs, with a mean error of 47% of the mean difference. The measurements have errors too, and those of different laboratories sometimes differ severalfold. Only 9 of them aren't on metals (Ge(001), Si(001), TiO2(110), graphene), and there the median error is 31% (0.09 eV), or 26% in PBEsol.", "Against 26 measured adsorption energies of metal atoms, nearly all on metals, r²SCAN+rVV10's median error is 26% (0.53 eV; always guessing the measured median gives 15%), and it binds too strongly in 21. That misses our mark of 10%.", "A harder search from other starts, begun on another potential, was made for 19 random cases of this sort (4 slower ones, on the less symmetric faces above all, had not ended, and may do worse). It changed 1 of 18 barriers by over 0.03 eV (+0.12 eV), and 3 more had a value in only one of the searches. Rearranged structures are only met by chance, and it met one over 0.1 eV below the usual search's lowest in 4 of those cases. In one its lowest site was 0.1 eV (3%) lower.", "Thicker or wider slabs of this sort weren't tried with an adatom."], "meanings": "An adsorption energy is from the clean slab and the free atom, and is negative where the atom binds. A barrier for hopping is the highest saddle on the lowest route that was found from the adatom's lowest site to a copy of it, less that site's energy. A structure counts as rearranged, and not as a site, if an atom of the slab has left its place, or if the adatom lies over 2 Å below where it would touch the slab from above (by covalent radii). The capping Cl isn't counted in that height, so a site may lie between the caps or under them. At a site no such Cl has come off the slab.", "doubts": ["Some of these results are doubtful; see the notes after them."], "energies_eV": {"barrier for hopping, in the easiest direction": {"r²SCAN+rVV10": 1.262, "rev-vdW-DF2": 1.116, "HSE06": 1.179}, "adsorption energy": {"r²SCAN+rVV10": -5.946, "rev-vdW-DF2": -5.996, "PBEsol": -6.884, "HSE06+D3(BJ)": -5.487}}, "not_found": ["The barrier for hopping in the easiest direction isn't given in PBEsol, as its search missed or lost a lower route."], "agreement_between_methods": ["The barrier for hopping spans 0.146 eV among these 3 methods, or 12% of their mean size.", "The adsorption energy spans 1.397 eV among these 4 methods, or 23% of their mean size.", "They agree on the sign of each energy that more than one of them gives."], "routes_in_r²SCAN+rVV10": {"barrier for hopping, in the easiest direction": "Routes of this height span the whole plane. On the corrected potential one of them has 4 moves, of 0.1, 2.1, 2.1 and 0.1 Å, and advances by (-2.7, -2.7) Å. It stops at a minimum beneath the surface. A move of under 0.3 Å is the surface's own rearrangement, such as a dimer's flip."}, "sites_and_saddles_in_r²SCAN+rVV10": {"lowest site": {"nearest_neighbours_A": "1 Si at 2.32, 2 Si at 2.41, 2 Si at 2.46, 1 Si at 2.49, 1 Si at 2.50", "height_over_the_clean_slab's_outermost_atom_A": -2.28, "most_displaced_atom_of_the_slab": "Si, by 1.02 Å, with its neighbours 2 Si at 2.29, 1 Si at 2.33, 1 Ir at 2.50 Å", "adatom's_Bader_charge_e": -1.8, "adatom's_Hirshfeld_moment_muB": 0.26, "cell's_moment_muB": 1.0, "highest_filled_and_lowest_empty_level_at_the_sampled_k_points_from_the_vacuum_eV": {"r²SCAN+rVV10": [-5.79, -5.44], "HSE06+D3(BJ)": [-6.03, -5.32]}, "atoms_around_the_adatom_A": "Ir 0.00 0.00 0.00; Si -0.23 0.23 -2.29; Si -0.34 -2.33 0.49; Si 2.33 0.34 0.49; Si 0.17 2.42 0.37; Si -2.42 -0.17 0.37; Si -1.64 1.64 -0.89; Si 1.76 -1.76 -0.24; Cl 2.72 0.56 2.50; Cl -0.56 -2.72 2.50; Cl -0.20 3.03 2.29; Cl -3.03 0.20 2.29; Si -1.44 -1.25 -3.63; Si 1.25 1.44 -3.63"}, "saddle of the hop": {"energy_over_the_lowest_site_eV": 1.262, "place": "beneath the surface", "nearest_neighbours_A": "2 Si at 2.29, 1 Si at 2.31, 1 Si at 2.41, 1 Si at 2.47", "height_over_the_clean_slab's_outermost_atom_A": -2.58, "most_displaced_atom_of_the_slab": "Si, by 0.91 Å, with its neighbours 1 Cl at 2.04, 1 Ir at 2.29, 1 Si at 2.34, 1 Si at 2.37 Å", "adatom's_Bader_charge_e": -1.8, "adatom's_Hirshfeld_moment_muB": 0.48, "cell's_moment_muB": 1.0, "highest_filled_and_lowest_empty_level_at_the_sampled_k_points_from_the_vacuum_eV": {"r²SCAN+rVV10": [-6.09, -5.77], "HSE06+D3(BJ)": [-6.4, -5.59]}, "adatom's_rough_share_of_the_motion_along_the_path": 0.82, "atoms_around_the_adatom_A": "Ir 0.00 0.00 0.00; Si 0.83 -1.90 0.98; Si -1.98 0.76 0.88; Si 0.67 0.88 -2.03; Si 2.30 -0.62 -0.32; Si -0.73 2.32 -0.44; Si -0.61 -3.09 -0.47; Si -1.93 -1.70 -1.92; Si 2.98 1.39 0.71; Si 1.21 3.10 0.67; Si -3.40 -0.46 -0.51; Si -0.64 -0.44 -3.41; Cl 0.89 -2.35 2.96; Cl -2.52 1.13 2.81"}, "other site 1, beneath the surface": {"energy_over_the_lowest_site_eV": 0.016, "place": "beneath the surface", "nearest_neighbours_A": "1 Si at 2.32, 2 Si at 2.36, 2 Si at 2.45, 1 Si at 2.51", "height_over_the_clean_slab's_outermost_atom_A": -3.43, "most_displaced_atom_of_the_slab": "Cl, by 0.22 Å", "adatom's_Bader_charge_e": -1.57, "adatom's_Hirshfeld_moment_muB": 0.0, "atoms_around_the_adatom_A": "Ir 0.00 0.00 0.00; Si 1.19 -1.18 1.59; Si -0.72 -2.23 0.23; Si 2.23 0.72 0.23; Si 0.72 2.16 -0.92; Si -2.16 -0.72 -0.92; Si -0.63 0.63 -2.34; Si -3.52 0.74 0.32; Si -0.74 3.52 0.32; Si 0.67 -3.44 -1.20; Si 3.44 -0.67 -1.20; Cl 0.82 -0.82 3.58; Si 2.04 -2.04 -2.48; Si -2.52 2.52 1.50; Si 0.68 -0.68 -3.80"}, "other site 2, beneath the surface": {"energy_over_the_lowest_site_eV": 0.114, "place": "beneath the surface", "nearest_neighbours_A": "1 Si at 2.35, 3 Si at 2.39, 2 Si at 2.45, 1 Si at 2.59", "height_over_the_clean_slab's_outermost_atom_A": -3.42, "most_displaced_atom_of_the_slab": "Si, by 1.01 Å, with its neighbours 1 Cl at 2.04, 2 Si at 2.32, 1 Ir at 2.39 Å", "adatom's_Bader_charge_e": -1.83, "adatom's_Hirshfeld_moment_muB": 0.14, "cell's_moment_muB": 1.0, "highest_filled_and_lowest_empty_level_at_the_sampled_k_points_from_the_vacuum_eV": {"r²SCAN+rVV10": [-5.55, -5.3]}, "atoms_around_the_adatom_A": "Ir 0.00 0.00 0.00; Si -1.37 1.37 1.33; Si 1.14 -1.14 1.76; Si 0.93 1.87 -1.17; Si -1.87 -0.93 -1.17; Si 2.38 0.34 0.48; Si -0.34 -2.38 0.48; Si -0.41 0.41 -2.53; Si -0.38 3.20 0.29; Si -3.20 0.38 0.29; Si 0.94 -3.71 -1.00; Si 3.71 -0.94 -1.00; Cl -1.50 1.50 3.37; Cl 0.91 -0.91 3.78; Si 2.31 -2.31 -2.35; Si 0.97 -0.98 -3.80; Si 3.16 2.28 1.54; Si -2.29 -3.16 1.54"}}, "in_the_other_searches": {"rev-vdW-DF2": {"lowest site": {"nearest_neighbours_A": "1 Si at 2.33, 2 Si at 2.41, 2 Si at 2.47, 1 Si at 2.53, 1 Si at 2.54", "size_of_the_adatom's_moment_muB": 0.24}, "saddle of the easiest hop": {"nearest_neighbours_A": "2 Si at 2.30, 1 Si at 2.32, 1 Si at 2.40, 1 Si at 2.48", "size_of_the_adatom's_moment_muB": 0.0}}, "PBEsol": {"lowest site": {"nearest_neighbours_A": "1 Si at 2.32, 2 Si at 2.40, 2 Si at 2.44, 1 Si at 2.49, 1 Si at 2.50", "size_of_the_adatom's_moment_muB": 0.23}, "saddle of the easiest hop": {"nearest_neighbours_A": "1 Si at 2.20, 1 Si at 2.31, 1 Si at 2.33, 1 Si at 2.36", "size_of_the_adatom's_moment_muB": 0.0}}}, "clean_surface": {"band_edges_on_a_Γ_centred_2x2_mesh_from_the_vacuum_eV": {"r²SCAN+rVV10": [-6.15, -4.9], "HSE06+D3(BJ)": [-6.49, -4.8]}, "the_same_at_the_k_points_of_the_adatom's_runs,_which_can_miss_the_edges": {"r²SCAN+rVV10": [-6.22, -4.71], "HSE06+D3(BJ)": [-6.55, -4.6]}}, "free_atom": {"moment_muB": {"r²SCAN+rVV10": 3.0, "rev-vdW-DF2": 3.0, "PBEsol": 3.0, "HSE06+D3(BJ)": 3.0}}, "notes_on_the_results": {"doubts": ["The search met a structure in which the atom has gone beneath the surface, or displaced or reacted with its atoms, and which is 0.05 eV lower in rev-vdW-DF2 and 0.14 eV lower in PBEsol. So any barriers are those of a metastable adatom, and the barrier to that structure, which wasn't calculated, may be lower.", "In rev-vdW-DF2 and PBEsol a path between sites that is lower than the hop leads down into a rearranged structure, on the corrected potential. It wasn't counted as a hop, so the atom may well sink or react before it hops, and no rates are given.", "At the lowest site the atom lies within the top layers, with six or more of their atoms around it, so it is no ordinary adatom.", "The saddle of the hop lies beneath the surface.", "In r²SCAN+rVV10 the other site 1, beneath the surface has partly filled or nearly touching levels, so the energy and moment there may depend on the cell and the k-mesh, and no polaron was sought."]}, "run_times": ["r²SCAN+rVV10 relaxation of a clean slab (80 atoms): 61 s on 16 vCPUs (AMD EPYC).", "search for sites and paths on the learned potential PET-MAD-S v1.6.0 (81 atoms): 700 s on 8 vCPUs (Intel Xeon).", "r²SCAN+rVV10 single points that steer the search in the DFT code, 25 runs (81 atoms): 50 to 451 s each on 16 vCPUs (AMD EPYC, AMD EPYC 9755, Intel Xeon).", "search for sites and paths on the learned potential PET-OMat-S v1.0.0, corrected to the DFT points so far, 9 runs (81 atoms): 295 to 677 s each on 8 vCPUs (AMD EPYC).", "r²SCAN+rVV10 points that settle a minimum, and its search for lower states, in the DFT code, 4 runs (81 atoms): 185 to 317 s each on 16 vCPUs (AMD EPYC).", "r²SCAN+rVV10 points that settle a saddle, and its search for lower states, in the DFT code, 8 runs (81 atoms): 190 to 1,903 s each on 16 vCPUs (AMD EPYC, AMD EPYC 9755, Intel Xeon).", "search for sites between the caps, on the learned potential PET-MAD-S v1.6.0 (81 atoms): 60 s on 16 vCPUs (AMD EPYC).", "search for sites between the caps, on the learned potential PET-OMat-S v1.0.0 (81 atoms): 71 s on 16 vCPUs (AMD EPYC).", "search for sites and paths on the learned potential PET-OMat-S v1.0.0, corrected to the DFT points so far, 19 runs (81 atoms): 521 to 3,010 s each on 16 vCPUs (AMD EPYC, Intel Xeon).", "r²SCAN+rVV10 single point of a clean slab, with the search for lower states, in the DFT code (80 atoms): 138 s on 16 vCPUs (Intel Xeon).", "r²SCAN+rVV10 states of a free atom in the DFT code (1 atoms): 242 s on 8 vCPUs (AMD EPYC).", "r²SCAN+rVV10 single point of a clean slab, for its band edges, in the DFT code (80 atoms): 9 s on one H200.", "r²SCAN+rVV10 single points for the adatom's vibrations in the DFT code, 2 runs (81 atoms): 195 to 367 s each on 16 vCPUs (AMD EPYC, Intel Xeon).", "rev-vdW-DF2 relaxation of a clean slab, 2 runs (80 atoms): 29 to 65 s each on 16 vCPUs (AMD EPYC).", "rev-vdW-DF2 single point of a clean slab, with the search for lower states, in the DFT code (80 atoms): 61 s on 16 vCPUs (AMD EPYC).", "rev-vdW-DF2 states of a free atom in the DFT code (1 atoms): 81 s on 8 vCPUs (AMD EPYC).", "rev-vdW-DF2 points that settle a minimum, and its search for lower states, in the DFT code, 6 runs (81 atoms): 139 to 762 s each on 16 vCPUs (AMD EPYC, Intel Xeon, Intel Xeon 6975P-C).", "rev-vdW-DF2 points that settle a saddle, and its search for lower states, in the DFT code, 3 runs (81 atoms): 139 to 1,032 s each on 16 vCPUs (AMD EPYC, Intel Xeon).", "rev-vdW-DF2 single points that steer the search in the DFT code, 15 runs (81 atoms): 86 to 273 s each on 16 vCPUs (AMD EPYC, Intel Xeon).", "PBEsol relaxation of a clean slab, 2 runs (80 atoms): 17 to 48 s each on 16 vCPUs (AMD EPYC).", "PBEsol single point of a clean slab, with the search for lower states, in the DFT code (80 atoms): 51 s on 16 vCPUs (AMD EPYC).", "PBEsol states of a free atom in the DFT code (1 atoms): 33 s on 8 vCPUs (AMD EPYC).", "PBEsol points that settle a minimum, and its search for lower states, in the DFT code, 9 runs (81 atoms): 99 to 400 s each on 16 vCPUs (AMD EPYC, Intel Xeon).", "PBEsol points that settle a saddle, and its search for lower states, in the DFT code, 7 runs (81 atoms): 115 to 1,003 s each on 16 vCPUs (AMD EPYC, Intel Xeon).", "PBEsol single points that steer the search in the DFT code, 25 runs (81 atoms): 35 to 209 s each on 16 vCPUs (AMD EPYC, AMD EPYC 9755, Intel Xeon, Intel Xeon 6975P-C, Intel Xeon Platinum 8375C).", "HSE06+D3(BJ) single point of a clean slab, with the search for lower states, in the DFT code (80 atoms): 27 s on one H200.", "HSE06+D3(BJ) states of a free atom in the DFT code (1 atoms): 86 s on 8 vCPUs (AMD EPYC).", "HSE06+D3(BJ) single point of a clean slab, for its band edges, in the DFT code (80 atoms): 8 s on one H200.", "HSE06+D3(BJ) single points, with the search for lower states, in the DFT code (81 atoms): 57 s on one H100."]}